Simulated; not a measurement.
{"property": "the formation energy of a kink in a step, from a kinked vicinal face", "crystal": "fcc Ir", "terrace": "(111)", "step": "the A step (close-packed, with a square microfacet)", "kinked_faces": "(659)", "series": ["Kinks in the A step (close-packed, with a square microfacet) on Ir(111), by the kinks' spacing", "Kinks every 3.5 periods in the A step (close-packed, with a square microfacet) between the (111) terraces of fcc crystals, by the crystal"], "method": "Plane-wave PAW DFT in VASP 6.6.1, in r²SCAN+rVV10, PBEsol, RPBE and LDA, with the dataset Ir (made for PBE), a cutoff of 400 eV and 0.3 eV of first-order Methfessel–Paxton smearing, from which the energies are extrapolated to none. In rVV10, b is 11.95. PBEsol relaxed the atoms, keeping their symmetry, until no force passed 0.008 eV/Å, with rough real-space projectors and at least 9 k-points in the whole zone. Each method's energy is a single point on that structure, stretched to the method's own bulk lattice, on at least 46 k-points in PBEsol and as dense a mesh in the others. Each slab's energy includes a small correction for the truncation of its Ewald sum. The runs have no spin. There is no spin–orbit, zero-point or thermal term. No reconstruction was tried, though some real faces and edges have one.", "definitions": "At a kink a step moves sideways by one row of atoms. Its energy is that of a vicinal face with regularly kinked steps, less that of its terraces, from flat slabs, and less that of the same length of straight step, from a vicinal face with nearly the same terraces' width and thickness. It includes the kinks' interaction at this spacing. The distance between thermal kinks is an estimate for independent single kinks with no vibrational entropy: a × (1 + exp(ε/kT)/2), where a is the spacing of the edge's atoms and ε is the kink's energy. Each slab was cut from the bulk crystal with a centre of inversion, so that its two faces are alike, and no atom is held. Lengths are in Å, and atoms are listed from the outermost in. Neighbours are those within 3.25 Å as cut. An atom's move and the mean change in its distances to them are from the slab as cut. Its d centre is the mean energy of its filled d states, relative to the Fermi level.", "kink_energy_meV": {"r²SCAN+rVV10": 270, "PBEsol": 291, "RPBE": 229, "LDA": 303}, "changes_in_PBEsol's_kink_energy_in_numerical_checks": {"slabs about 9.5 Å thick in place of 12.5": "+32 meV (11%)", "a k-mesh about 1.25 times as coarse each way": "-1 meV (0%)"}, "trial_with_spin": "In r²SCAN+rVV10, on the relaxation's k-mesh and begun with 1 μB on each transition-metal atom, the thinner kinked slab kept no moment over 0.05 μB.", "mean_distance_between_thermal_kinks_nm": {"25 °C": {"r²SCAN+rVV10": 5100.0, "PBEsol": 11000.0, "RPBE": 1000.0, "LDA": 18000.0}, "200 °C": {"r²SCAN+rVV10": 100.0, "PBEsol": 170.0, "RPBE": 37.0, "LDA": 230.0}, "400 °C": {"r²SCAN+rVV10": 15.0, "PBEsol": 21.0, "RPBE": 7.3, "LDA": 26.0}}, "straight_step's_energy_at_this_thickness_meV_per_period": {"r²SCAN+rVV10": 722, "PBEsol": 722, "RPBE": 591, "LDA": 743}, "in_PBEsol": {"kinked_slabs": [{"kinks'_spacing_ang": 9.5, "terraces'_mean_width_ang": 8.9, "missing_neighbours_per_kink_beyond_the_straight_step's": 1.0, "fall_in_the_kink's_energy_by_relaxation_meV": 90, "face": "(659)", "atoms": {"Ir": 75}, "thickness_in_the_terrace's_layers": 5.6, "cell_ang": [[9.778, 0.0, 0.0], [0.752, 8.963, 0.0], [0.0, 0.0, 23.9]], "upper_face's_atoms_that_lack_neighbours": ["Ir at 8.70 5.28 17.74; 6 neighbours; moved by +0.05 -0.15 -0.17; bonds -3.4%; d centre -2.76 eV", "Ir at 1.48 4.66 17.59; 7 neighbours; moved by -0.02 -0.13 -0.15; bonds -2.6%; d centre -2.91 eV", "Ir at 4.09 4.07 17.44; 7 neighbours; moved by -0.05 -0.10 -0.14; bonds -2.2%; d centre -2.87 eV", "Ir at 6.78 3.50 17.30; 8 neighbours; moved by +0.01 -0.04 -0.12; bonds -1.4%; d centre -3.04 eV", "Ir at 9.41 2.85 17.16; 9 neighbours; moved by +0.00 -0.05 -0.10; bonds -1.5%; d centre -3.28 eV", "Ir at 2.27 2.24 17.01; 9 neighbours; moved by +0.01 -0.03 -0.09; bonds -1.3%; d centre -3.28 eV", "Ir at 4.89 1.65 16.87; 9 neighbours; moved by +0.00 +0.00 -0.07; bonds -1.1%; d centre -3.21 eV", "Ir at 7.52 1.01 16.71; 9 neighbours; moved by +0.00 +0.00 -0.07; bonds -0.9%; d centre -3.23 eV", "Ir at 0.38 0.37 16.55; 9 neighbours; moved by +0.00 +0.00 -0.07; bonds -1.0%; d centre -3.22 eV", "Ir at 3.74 8.71 16.40; 9 neighbours; moved by -0.02 +0.00 -0.06; bonds -1.0%; d centre -3.22 eV", "Ir at 6.36 8.11 16.26; 9 neighbours; moved by -0.04 +0.03 -0.03; bonds -1.0%; d centre -3.22 eV", "Ir at 8.99 7.46 16.20; 10 neighbours; moved by -0.04 +0.01 +0.06; bonds +0.3%; d centre -3.23 eV", "Ir at 1.88 6.82 16.02; 10 neighbours; moved by +0.00 +0.00 +0.05; bonds +0.2%; d centre -3.25 eV", "Ir at 4.51 6.20 15.86; 10 neighbours; moved by +0.00 +0.01 +0.05; bonds -0.2%; d centre -3.32 eV", "Ir at 7.11 5.59 15.72; 11 neighbours; moved by -0.04 +0.04 +0.07; bonds -0.2%; d centre -3.61 eV"]}], "straight_slab": {"terraces'_width_ang": 8.6, "face": "(335)", "atoms": {"Ir": 21}, "thickness_in_the_terrace's_layers": 5.7, "cell_ang": [[2.712, 0.0, 0.0], [1.356, 8.892, 0.0], [0.0, 0.0, 23.7]], "upper_face's_atoms_that_lack_neighbours": ["Ir at 2.71 4.84 17.56; 7 neighbours; moved by +0.00 -0.13 -0.14; bonds -2.3%; d centre -2.87 eV", "Ir at 1.36 2.66 17.02; 9 neighbours; moved by +0.00 -0.03 -0.09; bonds -1.2%; d centre -3.27 eV", "Ir at 2.71 0.41 16.47; 9 neighbours; moved by +0.00 +0.00 -0.06; bonds -0.9%; d centre -3.21 eV", "Ir at 2.71 7.03 16.01; 10 neighbours; moved by +0.00 +0.00 +0.07; bonds +0.1%; d centre -3.26 eV"]}}, "bulk_lattices_ang": {"r²SCAN+rVV10": {"a": 3.848}, "PBEsol": {"a": 3.835}, "RPBE": {"a": 3.888}, "LDA": {"a": 3.826}}, "doubts": ["Some of these results are doubtful; see the notes after them."], "notes_on_the_results": {"doubts": ["A numerical check moves PBEsol's 291 meV by 32 meV, so the values may be off by about as much."]}, "run_times": ["r²SCAN+rVV10 fit of a bulk lattice, in VASP (1 atoms): 113 s on 16 vCPUs (AMD EPYC).", "PBEsol fit of a bulk lattice, in VASP (1 atoms): 34 s on 16 vCPUs (AMD EPYC).", "RPBE fit of a bulk lattice, in VASP (1 atoms): 33 s on 16 vCPUs (AMD EPYC).", "LDA fit of a bulk lattice, in VASP (1 atoms): 56 s on 16 vCPUs (AMD EPYC).", "PBEsol relaxation of a slab, in VASP, 11 runs (4 to 21 atoms): 45 to 435 s each on 16 vCPUs (AMD EPYC, Intel Xeon).", "r²SCAN+rVV10 single point of a slab, in VASP, 10 runs (4 to 21 atoms): 92 to 1,298 s each on 16 vCPUs (AMD EPYC, Intel Xeon).", "PBEsol relaxation of a slab, in VASP, 2 runs (57 to 75 atoms): 1,025 to 2,226 s each on 32 vCPUs (AMD EPYC).", "r²SCAN+rVV10 single point of a slab, in VASP, 2 runs (57 to 75 atoms): 1,199 to 7,016 s each on 32 vCPUs (AMD EPYC).", "PBEsol single point of a slab, in VASP, 12 runs (4 to 21 atoms): 43 to 427 s each on 16 vCPUs (AMD EPYC).", "PBEsol single point of a slab, in VASP, 3 runs (57 to 75 atoms): 2,168 to 3,797 s each on 32 vCPUs (AMD EPYC).", "RPBE single point of a slab, in VASP, 10 runs (4 to 21 atoms): 36 to 420 s each on 16 vCPUs (AMD EPYC, Intel Xeon).", "RPBE single point of a slab, in VASP (75 atoms): 4,029 s on 32 vCPUs (AMD EPYC).", "LDA single point of a slab, in VASP, 10 runs (4 to 21 atoms): 27 to 530 s each on 16 vCPUs (AMD EPYC, Intel Xeon).", "LDA single point of a slab, in VASP (75 atoms): 4,421 s on 32 vCPUs (AMD EPYC)."]}